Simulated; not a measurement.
{"fragment": "IrH(CO)4", "formula": "IrC4HO4", "covered_by": "O*, 8 in the cell, or 7.8 a nm²", "face": "Ir(111)", "about": "Part of a network of reactions for the thermal atomic layer deposition of Ir on itself. The slab was cut from the crystal at rev-vdW-DF2's lattice (a = 3.859 Å), and is 11.1 Å thick, with its lowest 67% of atoms held. In rev-vdW-DF2's tests of this slab with Cl, CO and an adatom, a finer k-mesh than the energies' moved an energy of adsorption by up to 0.02 eV (1.0%), a wider cell (where the site was the same) by 0.05 eV (2.3%), and more held layers by 0.06 eV (2.9%), where the percentages are of those energies' mean size.", "method": "Plane-wave PAW DFT in our DFT code. rev-vdW-DF2 made the structures and vibrations, from starts that learned potentials proposed, and r²SCAN+rVV10, optB88-vdW and RPBE are single points on those structures. optB88-vdW is close kin to rev-vdW-DF2, so their agreement shows little. RPBE has no dispersion, so it binds large fragments too weakly, to the slab and to each other. A star marks what is adsorbed. Energies are electronic, with no zero-point energy unless they say so. PET-MAD ran with D3 dispersion. The slab is Ir96, with its lowest 64 atoms held, in a cell of 1.03 nm² by 32.5 Å, with a dipole correction. Its k-mesh is 2×2 shifted for structures and 3×3 shifted for energies, which are extrapolated from a Gaussian smearing of 0.2 eV. Each energy had a search for lower electronic states. rev-vdW-DF2's also tested for a magnet, and the other methods have spin only where it found one. In a bond or a structure the slab's atoms are marked (s) and the layer's (l), and z is from the slab's highest atom under the layer alone. Atoms count as bonded within 1.22 times the sum of their covalent radii plus 0.1 Å, and hollows of different stacking aren't told apart. Wavenumbers are with the slab held still, so by the reduced mass the stretch of a bond to one of its atoms is too low, by up to about half where that atom is much the lighter. The layer is held still too, so the stretch of a heavy atom's bond to one of its light atoms can be several times too low. The layer's copies are spectators, and whatever the equation names is added to them. Every structure has that same count, which stay whole on the slab but are arranged anew, and its energy is taken against the layer alone, as its own search arranged it, which needn't be the lowest way. What is added can squeeze the spectators into the rest of a small cell, which can cost more than on a wide face at this coverage. Only a metal atom that is added, bare or in a complex, may bond to spectators, and not if one of its ligands is their like. Any other bond to one counts as another species, and so as another step. Whether such a layer would form, or last at a process's temperature, isn't tested here.", "the_layer_alone_in_rev-vdW-DF2": {"copies_by_their_bonds": {"O to 3 Ir": 8}}, "known_errors": ["Against 9 binding energies of H, O and small molecules on Ru, Rh and Ir, derived from measurements, the mean absolute error was 0.33 eV (29% of the mean size) in rev-vdW-DF2, 0.49 (43%) in r²SCAN+rVV10, 0.33 (29%) in optB88-vdW and 0.29 (25%) in RPBE. In rev-vdW-DF2, all of them were too strong. RPBE's error is mostly that of NH₃ and two alkanes, which it binds too weakly or not at all. In rev-vdW-DF2, 7 differences between them of over 0.2 eV (0.61 on average) were 25% off, and 100% had the right sign. So rev-vdW-DF2 missed our pass mark (0.2 eV and 25%, with differences under 50% off and 85% right in sign). Trends between faces are barely tested. No measured case had a halogen, a precursor or a large ligand, or was on Mo or a compound.", "In all 26 whole reactions that were checked against tabulated enthalpies (of metal halides, carbonyls and RuO₄), all four methods put the way from the gaseous precursor to the film too far uphill, by a mean 1.6 to 1.9 eV a molecule (47% to 57% of the mean size). Their spread doesn't show this error, and how it's shared among the steps is unknown.", "That check is of clean faces. Among spectators only two values were checked, water's binding among O on Ru and CO's barrier to burning among O on Rh (with 0.44 of a layer, against the measured 0.5), and the mean absolute error was 0.18 eV (20% of the mean size) in rev-vdW-DF2, 0.33 (37%) in r²SCAN+rVV10, 0.18 (21%) in optB88-vdW and 0.27 (30%) in RPBE. These are too few for a pass.", "A lower arrangement may exist. A fragment that is no step's reactant has seldom had such a start.", "Of 161 random states and tops on covered faces, a search twice as long from another seed found one lower by over 0.1 eV for 29 (18%), by 1.12 eV at most, and only a higher one for 25. It found one for 1 of the 2 that had none.", "In 14 random cases with no spin in the narrower cells, VASP's r²SCAN+rVV10 gave the saddles' heights over their two ends within 0.008 eV of this program's on average (1.0% of their mean size), and 0.04 eV at worst."], "search": "The learned potential PET-MAD relaxed 56 starts, and then 32 changes to the lowest. The starts brought the free molecule down onto the layer or into a hole in it, or took its poses from the clean face, so a lower form may lie behind a barrier. Some were set aside, as it broke up (2 starts). Another learned potential relaxed the lowest again. DFT relaxed 5 of the proposed structures.", "reaction": "IrH(CO)4(g) → IrH(CO)4*", "its_energy_eV": {"covered": {"rev-vdW-DF2": -1.1, "r²SCAN+rVV10": -1.69, "optB88-vdW": -0.99, "RPBE": 0.82, "range": "2.51 eV, 218% of their mean size (0.70 eV without RPBE)", "signs": "differ, but only by RPBE's"}}, "entrance": "PET-MAD pressed the molecule through the layer onto the slab and lifted it off in several ways, and DFT relaxed only the highest point of the lowest one or two, with the height of its centre held and springs that keep its bonds from stretching far, which can raise it. A point whose layer then moved by over 0.8 Å is passed over, so the easiest way in may be lower. It lay 3.9 Å from the slab, and at -0.29 eV against the free molecule in rev-vdW-DF2. So no clear barrier over the gas was seen, but the potential may hide one further in.", "in_rev-vdW-DF2": {"bonded": "Ir to 3 Ir; C to 1 Ir (×2); H to 1 Ir", "bonds_to_the_slab_Å": {"Ir1–Ir(s)": [2.71, 2.81, 2.87], "C2–Ir(s)": [2.0], "C6–Ir(s)": [1.95], "H10–Ir(s)": [1.7]}, "own_bonds_Å": {"Ir1–C2": 2.1, "C2–O3": 1.18, "Ir1–C4": 1.89, "C4–O5": 1.15, "Ir1–C6": 2.24, "C6–O7": 1.17, "Ir1–C8": 1.9, "C8–O9": 1.15, "Ir1–H10": 1.88}, "bader_charge_e": -0.01, "bader_charges_e": {"Ir1": 0.58, "C2": 0.85, "O3": -1.06, "C4": 1.01, "O5": -1.06, "C6": 0.86, "O7": -1.06, "C8": 1.03, "O9": -1.05}, "work_function_eV": {"the_layer_alone": 6.22, "with_it": 5.77}, "wavenumbers_cm-1": "33 46 57 73 76 83 90 97 117 218 232 309 358 381 383 397 419 444 452 465 491 522 537 693 951 1584 1821 1853 2031 2081", "to_the_nearest_spectators_Å": ["C6–O(l) 2.87", "O3–O(l) 3.00", "Ir1–O(l) 3.25"], "structure_Å": "Ir1 0.00 0.00 2.38; C2 1.98 0.57 2.00; O3 2.87 0.82 2.73; C4 -0.03 -1.08 3.94; O5 -0.03 -1.75 4.87; C6 -2.19 0.26 1.97; O7 -2.99 0.21 2.82; C8 -0.19 1.60 3.39; O9 -0.30 2.55 4.02; H10 0.51 -1.68 1.72; Ir(s) -1.59 0.54 0.14; Ir(s) -0.05 -1.75 0.12; Ir(s) 1.33 0.59 0.11; O(l) -4.28 2.07 1.21; O(l) 5.25 -0.23 1.24; O(l) -1.63 -2.55 1.19"}, "notes": ["On the clean face it relaxed to IrH(CO)2* + 2 CO*."], "doubts": ["Some of these results are doubtful; see the notes after them."], "notes_on_the_results": {"doubts": ["In rev-vdW-DF2 1 of 5 starts of IrH(CO)4* didn't stay as they were. The lowest of those became IrH(CO)3* + CO*, 0.65 eV below the given state, which may be short-lived."]}, "run_times": ["a search for a fragment's layers with the learned potential PET-MAD (114 atoms): 1,346 s on 16 vCPUs (AMD EPYC).", "anneals by molecular dynamics, and relaxations with a learned potential, and not DFT (104 atoms): 141 s on one shared H100.", "relaxations with a learned potential, and not DFT, 2 runs (104 to 114 atoms): 1 to 3 s each on one shared H100.", "rev-vdW-DF2 relaxation of a slab in our DFT code, 10 runs (104 to 114 atoms): 69 to 2,144 s each on 16 vCPUs (AMD EPYC, Intel Xeon).", "rev-vdW-DF2 single point on a slab in our DFT code, with a search for lower electronic states, 5 runs (104 to 114 atoms): 194 to 1,853 s each on 16 vCPUs (AMD EPYC, Intel Xeon).", "a search for a fragment's poses with the learned potential PET-MAD (106 atoms): 2,146 s on 16 vCPUs (AMD EPYC).", "a search for a fragment's poses among spectators with the learned potential PET-MAD (114 atoms): 1,458 s on 16 vCPUs (Intel Xeon).", "r²SCAN+rVV10 single point on a slab in our DFT code, with a search for lower electronic states, 3 runs (104 to 114 atoms): 416 to 714 s each on 16 vCPUs (AMD EPYC, Intel Xeon).", "optB88-vdW single point on a slab in our DFT code, with a search for lower electronic states, 3 runs (104 to 114 atoms): 77 to 299 s each on 16 vCPUs (AMD EPYC, Intel Xeon).", "RPBE single point on a slab in our DFT code, with a search for lower electronic states, 3 runs (104 to 114 atoms): 99 to 267 s each on 16 vCPUs (Intel Xeon).", "rev-vdW-DF2 force constants of an adsorbate by finite differences in our DFT code, 2 runs (114 atoms): 862 to 1,044 s each on 16 vCPUs (AMD EPYC).", "rev-vdW-DF2 relaxation with a molecule's height held in our DFT code, with the learned potential PET-MAD choosing the steps, 2 runs (114 atoms): 374 to 420 s each on 16 vCPUs (Intel Xeon)."]}